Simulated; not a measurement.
{"material": "amorphous Si₆₆Al₁₂P₁₂Y₁₀ oxide", "nominal_atomic_percent": {"Al": 4.07, "O": 66.1, "P": 4.07, "Si": 22.37, "Y": 3.39}, "how_its_cells_were_made": "The learned potential PET-MAD-S 1.6 cooled 6 melts of about 102 atoms (starting temperature 4100 to 4400 K) at 89 to 97 K/ps, with its pressure corrected to DFT's, to 45% of their starting temperature, and then to 300 K in a few ps. VASP, in r²SCAN+rVV10 without spin, then relaxed each glass's atoms and volume at 0 K. Springs kept the hot anions from pairing. So fast a quench leaves more disorder than a real glass has, and the composition may really crystallise or unmix.", "cell": "Number 1 of 6. One cell's values scatter about the glass's.", "atoms_in_the_cell": {"Al": 4, "O": 66, "P": 4, "Si": 22, "Y": 4}, "structure": {"method": "A learned potential's quench, last relaxed in r²SCAN+rVV10 by our DFT code.", "cubic_cell_side_angstrom": 11.047, "positions_angstrom": {"Al": [[10.17, 10.52, 9.28], [10.02, 9.04, 1.91], [8.08, 5.57, 10.79], [1.35, 1.3, 6.39]], "O": [[8.76, 4.7, 1.09], [4.34, 10.32, 0.22], [2.27, 5.22, 1.03], [3.91, 1.35, 3.72], [8.78, 7.02, 7.1], [1.91, 0.3, 7.67], [6.64, 2.24, 2.56], [10.99, 5.51, 0.1], [8.79, 2.45, 6.87], [4.42, 3.84, 1.3], [10.68, 7.67, 2.81], [4.28, 6.02, 2.42], [6.92, 4.35, 6.99], [7.77, 7.26, 0.15], [1.78, 5.24, 6.13], [7.1, 6.65, 2.5], [4.25, 5.93, 10.91], [7.75, 3.9, 4.01], [9.51, 2.45, 9.36], [1.95, 8.78, 7.01], [0.14, 1.95, 3.08], [1.85, 11.0, 2.92], [10.73, 2.95, 0.53], [6.11, 10.28, 9.37], [10.54, 0.46, 10.63], [4.33, 5.06, 6.72], [8.55, 9.8, 9.26], [6.59, 2.11, 5.55], [10.77, 6.51, 5.02], [8.05, 8.89, 5.44], [8.74, 5.39, 9.23], [2.18, 3.51, 3.64], [10.54, 8.78, 0.24], [8.48, 1.14, 4.12], [10.98, 4.51, 2.56], [4.61, 3.83, 4.28], [2.74, 2.35, 5.87], [10.53, 7.29, 8.98], [6.51, 2.18, 8.3], [10.36, 10.42, 2.93], [10.96, 3.82, 5.01], [4.36, 10.01, 2.79], [0.7, 9.51, 9.17], [8.29, 8.84, 2.0], [6.08, 1.99, 10.97], [1.7, 6.41, 3.49], [1.65, 7.31, 10.48], [6.54, 4.78, 10.93], [3.64, 7.75, 5.23], [0.34, 0.46, 5.16], [6.54, 10.96, 1.48], [10.5, 5.17, 7.3], [10.11, 0.39, 7.76], [7.45, 10.93, 7.29], [5.92, 8.48, 1.29], [1.11, 8.57, 4.61], [6.87, 8.57, 7.83], [3.44, 9.66, 8.97], [4.66, 3.69, 9.39], [1.93, 4.86, 9.42], [6.34, 6.74, 6.15], [4.31, 1.1, 9.28], [0.46, 2.52, 7.38], [8.48, 1.6, 0.7], [5.73, 6.0, 8.69], [3.04, 10.3, 5.09]], "P": [[3.81, 5.21, 1.22], [0.56, 7.26, 3.92], [7.31, 7.78, 1.52], [7.28, 9.93, 8.4]], "Si": [[1.49, 5.69, 10.69], [4.52, 10.59, 9.7], [5.31, 5.11, 9.96], [2.52, 8.8, 5.48], [0.3, 8.11, 10.09], [0.54, 3.42, 3.56], [3.31, 10.91, 3.61], [0.39, 0.4, 3.49], [7.44, 2.34, 4.11], [10.34, 4.41, 1.1], [10.02, 2.05, 7.87], [5.46, 2.24, 9.51], [5.29, 9.96, 1.47], [3.44, 2.74, 4.39], [9.81, 1.85, 10.86], [7.18, 2.76, 6.92], [9.61, 6.2, 8.19], [6.96, 1.44, 1.17], [0.19, 5.17, 5.87], [2.04, 9.86, 8.18], [5.82, 5.53, 7.11], [7.53, 7.81, 6.48]], "Y": [[6.37, 4.58, 2.53], [2.65, 3.97, 7.67], [8.98, 10.83, 5.62], [3.47, 5.76, 4.62]]}}, "density": {"method": "The volume that VASP's r²SCAN+rVV10 gave after the learned potential's quench.", "known_error": "It was 4% from the measured density (root mean square) in 45 oxide glasses and dense films.", "g_per_cm3": 2.79}, "thermal_conductivity": {"method": "Calculated by the harmonic theory of Allen and Feldman, in r²SCAN+rVV10 without spin, by our plane-wave PAW DFT code. That relaxed the cell's atoms again at its volume, to 0.003 eV/Å, and found its force constants by perturbation theory, at 500 eV and Γ. They were interpolated to 4×4×4 wavevectors, with the long-ranged forces of the Born charges. A mode's diffusivity sums its couplings to the others by the heat flux, and we gave that sum's delta function a Gaussian's standard deviation of 1.5 meV, which is four spacings of the lower half of the modes. The modes have Bose–Einstein statistics, and the structure is frozen at every temperature. Anharmonicity, the long free paths of sound waves, any electrons' heat and a film's interfaces are left out.", "known_error": "It usually reads low, and it failed its check on films. For about 55 bulk oxide glasses at room temperature, it gave a median 0.8 of the measured value, and 0.65 to 1.1 for eight in ten. About a quarter of those were measured as diffusivities, which we multiplied by our own heat capacities. For 19 oxide and nitride films the median was 0.8 too, but that range was 0.5 to 1.6, and it predicted the changes between one laboratory's films no better than assuming none. In–Zn and In–Ga–Zn oxides read 0.45 to 0.75, and no oxide of Hf or Zr could be checked. Other temperatures are nearly unchecked, and the cold values can be much lower still, as Si₃N₄'s was at 100 K.", "at_300_k_w_per_m_k": 0.801, "along_x_y_and_z_at_300_k_w_per_m_k": [0.74, 0.792, 0.87], "by_temperature_w_per_m_k": {"100 K": 0.407, "150 K": 0.56, "200 K": 0.666, "250 K": 0.743, "300 K": 0.801, "400 K": 0.881, "500 K": 0.932, "600 K": 0.966}}, "dielectric_response": {"method": "Perturbation theory in r²SCAN+rVV10 by our DFT code, on a shifted 2×2×2 mesh, with the ions' part from the harmonic modes at Γ. One soft mode can dominate that part in a cell.", "known_error": "These weren't themselves checked against measurements. In 356 oxide cells both constants were a median 2% above those of a method in VASP, whose static constant erred by about 25% against measured oxides. That one was 1.6 to 1.8 times too high for five of nine films with much La or Zr, and only 0.4 to 0.6 of the four highest measured constants, those of Nb₂O₅, SrTa₂O₆, LaLuO₃ and a bismuth borate.", "electronic_dielectric_constant": 2.45, "static_dielectric_constant": 5.67, "mean_born_charges_e": {"Al": 2.77, "O": -1.68, "P": 3.47, "Si": 3.26, "Y": 3.55}}, "run_times": ["r²SCAN+rVV10 relaxation, perturbation theory with a field and Allen–Feldman sums in our DFT code (100 atoms): 499 s on 16 vCPUs (Intel Xeon)."]}